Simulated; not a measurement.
{"formula": "LaPr2N3", "space_group": "Immm", "property": "effective masses", "method": {"name": "r²SCAN without spin–orbit coupling or phonons, as the bare bands' conductivity masses, averaged over each edge's carriers at 300 K", "program": "Our DFT code and BoltzTraP2 26.3.1"}, "notes": ["A carrier's mass is the harmonic mean over directions.", "The distance to the next band is the least at one k-point, among the states within 0.1 eV of the edge.", "Real 4f levels, which are left out, can lie within the gap, and then take the place of a band edge.", "Coordinates of k are in the reciprocal axes of the conventional cell.", "The remaining notes are on the crystal's structure and ground state.", "Pr is calculated as trivalent, with its 4f electrons held in the core, so their moment and levels are left out. Its PAW file is pslibrary's, regenerated with an added f projector that was set by agreement with VASP."], "caution": "Some of these results are doubtful; see the notes after them.", "structure": {"cell": {"a": 3.708, "b": 5.243, "c": 11.134}, "sites": [["La", "2a", 0, 0, 0], ["Pr", "4i", 0, 0, 0.3329], ["N", "2d", 0.5, 0, 0.5], ["N", "4j", 0.5, 0, 0.1683]], "relaxed_in": "r²SCAN", "starting_structure": "a calculated one from the Alexandria database"}, "values": {"electron_mass_mₑ": 0.15, "electron_density_of_states_mass_mₑ": 0.44, "effective_density_of_conduction_states_at_300_K_per_cm3": 7.4e+18, "conduction_bottom_at": "zone-boundary point k = (0, 0, 1)", "distance_to_the_next_conduction_band_eV": 1.14, "hole_mass_mₑ": 0.34, "hole_masses_by_direction_mₑ": {"along b": 0.29, "along a": 0.37, "along c": 0.39}, "hole_density_of_states_mass_mₑ": 1.3, "effective_density_of_valence_states_at_300_K_per_cm3": 3.6e+19, "valence_top_at": "zone-boundary point k = (0.5, 0, 0.5)", "distance_to_the_next_valence_band_eV": 0.0}, "ground_state": {"method": "r²SCAN", "program": "our DFT code", "energy_above_hull_meV_per_atom": 4, "magnetic_order_without_4f_moments": "none"}, "notes_on_the_results": {"notes": ["The conduction band comes within 0.02 eV of its bottom at the zone-boundary point k = (0.5, 0, 0.5) too.", "The gap of these bands, 0.21 eV, is well under HSE06's, 0.67, so a light band's mass is probably too light.", "The remaining notes are on the crystal's structure and ground state.", "In r²SCAN, a gap as narrow as this crystal's is often half the real one, or less."], "on_the_method": {"known_error": "These bands' gap is far from HSE06's, which our tests don't cover, and a light band's mass can then be off by a factor of two or more."}}, "run_times": {"this_property": ["Our DFT code, r²SCAN single point with band energies, 6 runs (6 atoms, 192 k-points): from 5 s (bands at 93 k-points) to 9 s (bands at 320 k-points) on 4 vCPUs (AMD EPYC), summing to 46 s.", "BoltzTraP2, band interpolation and Boltzmann transport (6 atoms, 5 bands, 636 irreducible k-points): 31 s on 4 vCPUs (AMD EPYC).", "Together these used 5.1 vCPU-minutes."]}}